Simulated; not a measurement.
{"formula": "Mg3Ta2Al18", "space_group": "Fd-3m", "property": "electric field gradients and quadrupole couplings", "method": {"name": "r²SCAN", "program": "dft", "known_error": "In our tests on 74 crystals, 83 quadrupole couplings of various elements lay typically 10% from the measured ones, and within 25% four times in five, though small ones can be far off."}, "notes": ["The gradients are for atoms at rest. Vzz is the tensor's principal value of largest size. A coupling is the size of eQVzz/h, for the isotope's tabulated quadrupole moment Q (Stone, IAEA, INDC(NDS)-0833, 2021). A site's number counts its element's sites in the structure's order.", "Spin–orbit coupling is left out, which can move the gradients at and beside Ta. In our tests it moved some heavy elements' by next to nothing, and Bi's in Bi₂Se₃ by over half."], "caution": "Some of these results are doubtful; see the notes after them.", "structure": {"origin_choice": 2, "cell": {"a": 14.723}, "sites": [["Mg", "8a", 0.125, 0.125, 0.125], ["Mg", "16c", 0, 0, 0], ["Ta", "16d", 0.5, 0.5, 0.5], ["Al", "48f", 0.4828, 0.125, 0.125], ["Al", "96g", 0.0593, 0.0593, 0.3231]], "relaxed_in": "r²SCAN", "starting_structure": "a calculated one from the Materials Project"}, "values": {"sites": {"Mg1": {"Vzz_1e21_V_per_m2": 0.0}, "Mg2": {"Vzz_1e21_V_per_m2": 0.18, "asymmetry": 0.0, "isotope": "25Mg", "quadrupole_coupling_size_MHz": 0.866, "highest_NQR_line_MHz": 0.26}, "Ta": {"Vzz_1e21_V_per_m2": -11.0, "asymmetry": 0.0, "isotope": "181Ta", "quadrupole_coupling_size_MHz": 847, "highest_NQR_line_MHz": 181}, "Al1": {"Vzz_1e21_V_per_m2": -4.64, "asymmetry": 0.15, "Vzz_axis": "along ⟨110⟩ (towards a neighbouring Ta)", "isotope": "27Al", "quadrupole_coupling_size_MHz": 16.4, "highest_NQR_line_MHz": 4.91}, "Al2": {"Vzz_1e21_V_per_m2": 1.48, "asymmetry": 0.26, "Vzz_axis": "along ⟨110⟩", "isotope": "27Al", "quadrupole_coupling_size_MHz": 5.25, "highest_NQR_line_MHz": 1.56}}}, "ground_state": {"method": "r²SCAN", "program": "dft", "energy_above_hull_meV_per_atom": 0, "magnetic_order": "none"}, "notes_on_the_results": {"notes": ["By Löwdin's projections, Al1's p orbital along the axis of Vzz holds 0.82 electrons, and the two across it 0.62 each on average; Al2's p orbital along the axis of Vzz holds 0.77 electrons, and the two across it 0.79 each on average. These counts move charge from anions to cations, so they compare only between sites with like neighbours, and to about 0.03 electron. In our tests an imbalance of under 0.2 electron followed the gradient poorly.", "At Mg2 and Ta, a coarser mesh of k-points may change the gradient by up to a quarter, or by 0.04 × 10²¹ V/m² where it is small."]}, "run_times": {"this_property": ["r²SCAN single point with electric field gradients, 2 runs (46 atoms): 9 s (5×5×5 k-mesh) and 9 s (4×4×4 k-mesh) on 16 vCPUs (AMD EPYC).", "r²SCAN single point (46 atoms, 5×5×5 k-mesh): 12 s on 16 vCPUs (AMD EPYC).", "Together these used 8.0 vCPU-minutes."]}}